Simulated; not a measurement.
{"formula": "CaV5O7", "space_group": "P2_1/m", "property": "electric field gradients and quadrupole couplings", "method": {"name": "r²SCAN+U (U = 1 eV on V)", "program": "dft", "known_error": "In our tests on 74 crystals, none a known magnet or with a U, 83 quadrupole couplings lay typically 10% from the measured ones, but small ones can be far off, and in four salts with nearly degenerate d orbitals Fe's Mössbauer splittings were mostly 1.6 to 3 times too large."}, "notes": ["The gradients are for atoms at rest. Vzz is the tensor's principal value of largest size. A coupling is the size of eQVzz/h, for the isotope's tabulated quadrupole moment Q (Stone, IAEA, INDC(NDS)-0833, 2021). A site's number counts its element's sites in the structure's order.", "The gradients are those of the magnetic state, whose order, uneven filling of the orbitals or slight distortion can give a site a gradient or an asymmetry that the structure's symmetry forbids. Where it makes a site's atoms differ, the largest is given. An NQR line leaves out the hyperfine field of that order, which would split it.", "The remaining notes are on the crystal's structure and ground state.", "In our tests on oxides, the gap in r²SCAN with a U missed measured ones by 0.5 eV on average, and was about as often too wide as too narrow.", "r²SCAN+U can choose the wrong magnetic order, or give one to a crystal that really has none.", "With a U, an order of the d orbitals can distort a crystal far more than it really does."], "caution": "Some of these results are doubtful; see the notes after them.", "values": {"sites": {"Ca": {"Vzz_1e21_V_per_m2": 3.23, "asymmetry": 0.3, "isotope": "43Ca", "quadrupole_coupling_size_MHz": 3.18, "highest_NQR_line_MHz": 0.676}, "V1": {"Vzz_1e21_V_per_m2": -0.41, "asymmetry": 0.78, "Vzz_axis": "at 54° to its shortest bond (to O)", "isotope": "51V", "quadrupole_coupling_size_MHz": 0.514, "highest_NQR_line_MHz": 0.103}, "V2": {"Vzz_1e21_V_per_m2": -1.97, "asymmetry": 0.23, "Vzz_axis": "towards a neighbouring O", "isotope": "51V", "quadrupole_coupling_size_MHz": 2.48, "highest_NQR_line_MHz": 0.529}, "V3": {"Vzz_1e21_V_per_m2": -7.39, "asymmetry": 0.21, "Vzz_axis": "at 88° to its shortest bond (to O)", "isotope": "51V", "quadrupole_coupling_size_MHz": 9.29, "highest_NQR_line_MHz": 1.98}, "O1": {"Vzz_1e21_V_per_m2": -3.91, "asymmetry": 0.82, "isotope": "17O", "quadrupole_coupling_size_MHz": 2.42, "highest_NQR_line_MHz": 0.66}, "O2": {"Vzz_1e21_V_per_m2": -1.01, "asymmetry": 0.65, "isotope": "17O", "quadrupole_coupling_size_MHz": 0.625, "highest_NQR_line_MHz": 0.175}, "O3": {"Vzz_1e21_V_per_m2": -2.19, "asymmetry": 0.66, "isotope": "17O", "quadrupole_coupling_size_MHz": 1.35, "highest_NQR_line_MHz": 0.379}, "O4": {"Vzz_1e21_V_per_m2": -0.35, "asymmetry": 0.51, "isotope": "17O", "quadrupole_coupling_size_MHz": 0.218, "highest_NQR_line_MHz": 0.063}}}, "structure": {"cell": {"a": 3.032, "b": 17.737, "c": 5.237, "beta": 106.18}, "sites": [["Ca", "2e", 0.1971, 0.25, 0.4231], ["V", "2a", 0, 0, 0], ["V", "4f", 0.2753, 0.574, 0.5434], ["V", "4f", 0.4494, 0.1504, 0.922], ["O", "2e", 0.5359, 0.25, 0.078], ["O", "4f", 0.0897, 0.1095, 0.1769], ["O", "4f", 0.1888, 0.6724, 0.3358], ["O", "4f", 0.3654, 0.0384, 0.7354]], "relaxed_in": "r²SCAN+U (U = 1 eV on V)", "starting_structure": "a calculated one from the Materials Project"}, "ground_state": {"method": "r²SCAN+U", "program": "dft", "energy_above_hull_meV_per_atom": 17, "magnetic_order": "antiferromagnetic"}, "notes_on_the_results": {"notes": ["By Löwdin's projections, V1's d orbitals hold 3.63 electrons, and dxy + dx²−y² − (dxz + dyz)/2 − dz² is −0.02, with z along the axis of Vzz; V2's d orbitals hold 3.62 electrons, and dxy + dx²−y² − (dxz + dyz)/2 − dz² is −0.01, with z along the axis of Vzz; V3's d orbitals hold 3.35 electrons, and dxy + dx²−y² − (dxz + dyz)/2 − dz² is −0.63, with z along the axis of Vzz. These counts move charge from anions to cations, so they compare only between sites with like neighbours, and to about 0.03 electron. A positive imbalance makes Vzz more positive, but uneven p orbitals, which aren't counted, often outweigh it.", "Where the asymmetry is near 1, Vzz's sign and axis say little.", "The remaining notes are on the crystal's structure and ground state.", "The crystal's relaxation began in space group Cmc2_1 with 26 atoms in the primitive cell, and didn't keep that symmetry.", "The electrons with a U may settle in several states, and this is the lowest that a search found in this cell."]}, "run_times": {"this_property": ["r²SCAN+U single point with electric field gradients (52 atoms, 80 k-points, spin-polarised): 4.2 min on 16 vCPUs (Intel Xeon).", "r²SCAN+U single point (52 atoms, 80 k-points, spin-polarised): 2.8 min on 16 vCPUs (AMD EPYC).", "Together these used 1.9 vCPU-hours."]}}